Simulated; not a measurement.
{"film": "amorphous InGaZnO₄ (cooled at 270 K/ps)", "defect": "one H in an oxygen vacancy", "method": "Plane-wave PAW DFT in VASP 6.6.1, with the potentials In_d, Ga_d_GW, Zn, O and H, at 450 eV, in a periodic amorphous cell of about 72 metal atoms, made self-consistent at the one k-point (¼, ¼, ¼). Each run begins with a rough one in PBEsol, which in a charged cell gives a BRMIX warning, as it starts from neutral atoms. Every run is a single point at a structure that r²SCAN relaxed in our DFT code, in a cell that a learned potential had quenched. A defect's structure is a minimum from a search about one site. It needn't be the lowest there, nor its charge the stable one. The cell has one defect for about 100 O, and a uniform background cancels any charge. Its O are matched to the perfect film's by the least movement, which also names any vacant site, and a distance from the defect is from the nearest of that site and its H. r²SCAN and LAK are meta-GGAs, and HSE06 is a screened hybrid. A shift is a core electron's binding energy, as XPS sees it, less its element's mean in the perfect cell. An initial-state shift has no hole, and is that of the depth of r²SCAN's 1s level, for the metals too. A shift with the hole comes from the cost in total energy of taking an electron from one atom's O 1s, In 3d, Ga 2p or Zn 2p shell and out of the cell, while the valence electrons relax, without spin, and the atoms and the other core electrons are held. That cost less the 1s level's depth is set against its mean over eight O, or two atoms of that metal, drawn at random from the perfect cell, and the difference is added to the initial-state shift. A defect's cell is aligned with the perfect one on the levels of the half of the atoms that lie furthest from the defect. The atoms described are any hydroxyl's O, the nearest metal to any H on metal and, where electrons are trapped, the nearby metal or pair of metals whose spheres gain most s electrons in r²SCAN. Beside an H, those must also match the metals that hold the electrons in our DFT code. If that leaves no O or no metal, the most changed one is added, which is that within 4 Å whose 1s level the defect moves most, up or down. In, Ga and Zn count as bonded to O within 2.65, 2.35 and 2.5 Å, and to H within 2.45, 2.2 and 2.25, and H to O within 1.3.", "film's_making": "The film is modelled by 8 cubic, periodic and stoichiometric cells of 168 atoms, with no surface and no hydrogen of their own. A learned potential cooled each from a melt, at 270 K/ps from 1,900 to 700 K, at no pressure. r²SCAN relaxed the cells to zero pressure, though a cube keeps a shear stress of about 1 GPa, and aged them: it put a vacancy (neutral, and +2) or a proton at each O, or a hydride beside each metal atom, relaxed, undid that and relaxed again, and kept any form that was over 0.04 eV lower with no O–O or metal–metal bond. A wider search can still find lower ones. A sputtered or ALD film isn't made so, and its structure may differ.", "known_errors": "An initial-state shift can have the wrong sign beside a defect: in our first 450 or so defects, r²SCAN's hole added 0.4 to 1.0 eV at a hydroxyl, and took 0.3 to 1.0 eV from a metal with trapped electrons, 0.2 ± 0.1 from a hydride's metal and 0.1 ± 0.2 from an O beside a vacancy. Beside a charged defect that was alone, with no free carriers, the shifts would be roughly 0.2 eV higher for each positive charge and lower for each negative one, which can be 100% of them, and that isn't added. The few drawn atoms leave the zero of the shifts with a hole unsure by about 0.04 eV, or 8% of a shift of 0.5 eV. In five defects' cells, a cutoff of 600 eV or four k-points moved r²SCAN's shifts by at most 0.01 eV, or 2% of their mean size. Between gases, such shifts were within about 5% of those of PySCF with all electrons, though each metal had only two or three gases. No larger cell was tried, and no second code has repeated a film.", "lab_check": "Against hydroxyls' measured O 1s shifts in eight crystalline hydroxides and oxyhydroxides, r²SCAN's were 14% (0.16 eV) off on average, mostly too small, which passes our bar of 25%. LAK's and HSE06's were 12% off. In amorphous InGaZnO₄, ZnGa₂O₄ and ZnAl₂O₄, seven separations of O 1s from a metal's line, less the same in that metal's own oxide, were 92% (0.23 eV) off in r²SCAN, which misses that bar, though the sources themselves scatter by 0.1 to 0.3 eV. The shifts of metal–metal bonds in GaSe and InSe had the right sign and were 33% too small, but are too few for a test. No shift at a vacancy or a hydride was checked.", "series": "XPS shifts: single H atoms in oxygen vacancies in amorphous InGaZnO₄ (cooled at 270 K/ps)", "cell": {"name": "cell 1, site 118", "atoms_with_no_defect": "In24 Ga24 Zn24 O96", "side_Å": 13.06, "film's_density_g/cm³": 5.75}, "charge": "+1", "hydrogen_is": "H on metal", "metals_about_the_vacant_site_in_the_perfect_film": "In2GaZn", "atoms_within_4_Å_of_the_defect_or_described_below,_by_their_numbers_in_this_cell,_xyz_in_Å": "the vacant site: 0.12 -0.01 0.12; H 167: 0.00 0.00 0.00; Ga 39: -0.86 0.41 -1.32; In 17: -0.61 0.99 1.97; In 9: -0.12 -2.23 0.68; Zn 55: 2.47 -0.12 0.03; O 129: -1.18 -1.04 2.14; O 109: 1.93 0.12 -1.80; O 83: 2.01 -1.71 1.01; O 131: -2.58 0.60 -0.72; O 121: -0.82 2.58 0.59; O 85: -0.89 -0.91 -2.63; O 144: 0.75 -2.67 -1.25; O 110: 1.29 1.03 2.80; O 159: -0.64 1.69 -2.66; O 125: -1.98 -2.70 -0.26; O 134: 3.14 1.59 0.59; In 10: 1.21 -1.51 -3.02; Ga 37: 2.29 1.84 -2.37; In 13: -2.94 2.40 0.31; Zn 71: 2.58 -2.94 -0.59; O 87: 1.37 3.29 -1.68", "atoms": [{"line": "O 1s of atom 129", "is": "the most changed O within 4 Å", "neighbours_(and_how_many_O_each_metal_has)": "Ga at 1.87 Å (4 O), In at 2.12 Å (4 O), In at 2.16 Å (5 O)", "from_the_defect_Å": 2.61, "in_the_perfect_film": "Ga at 1.82 Å (4 O), In at 2.15 Å (5 O), In at 2.18 Å (6 O)", "moved_from_there_Å": 0.1, "initial-state_shift_in_r²SCAN_eV": 0.68, "of_which_the_change_from_the_perfect_film_eV": 0.64, "shift_with_the_hole_eV": {"r²SCAN": 0.58, "LAK": 0.6, "HSE06": 0.62}}, {"line": "Ga 2p of atom 39", "is": "the nearest metal to an H on metal", "neighbours": "O at 1.83, 1.86 and 1.86 Å; H at 1.63 Å; nearest metal Zn at 2.90 Å", "from_the_defect_Å": 1.63, "in_the_perfect_film": "O at 1.83, 1.83, 1.86 and 1.86 Å; nearest metal Zn at 2.89 Å", "moved_from_there_Å": 0.04, "initial-state_shift_in_r²SCAN_eV": 0.32, "of_which_the_change_from_the_perfect_film_eV": 0.47, "shift_with_the_hole_eV": {"r²SCAN": 0.1, "LAK": 0.15, "HSE06": 0.08}}], "other_atoms_within_4_Å": {"columns": "the atom (and its neighbours), its distance from the defect in Å, its initial-state shift in r²SCAN, and the change in that from the perfect film, in eV", "rows": ["In 17 (4 O and 1 H, was 5 O) 2.23 0.51 0.55", "In 9 (5 O and 1 H, was 6 O) 2.30 0.62 0.53", "Zn 55 (3 O, was 4 O) 2.35 0.94 0.90", "O 109 (InGaZn) 2.64 0.29 0.38", "O 83 (InZn3) 2.70 0.79 0.52", "O 131 (InGaZn) 2.74 -0.20 0.08", "O 121 (In3) 2.77 -0.09 0.31", "O 85 (In3Ga) 2.92 0.04 0.09", "O 144 (In3Zn) 3.04 -0.11 0.27", "O 110 (In2Ga) 3.11 -0.07 0.20", "O 159 (InGa2) 3.21 0.15 0.06", "O 125 (In2GaZn) 3.35 0.05 0.13", "O 134 (Ga2Zn) 3.45 0.46 0.18", "In 10 (6 O) 3.59 -0.06 0.12", "Ga 37 (4 O) 3.78 0.00 0.08", "In 13 (5 O) 3.81 0.04 0.10", "Zn 71 (4 O) 3.89 0.07 0.30", "O 87 (Ga2Zn) 3.94 0.21 0.01"]}, "initial-state_shifts_in_r²SCAN_of_the_cell's_95_O": {"mean_change_from_the_perfect_film_of_the_12_within_4_Å_eV": 0.24, "greatest_eV": {"here": 0.86, "at_the_same_sites_in_the_perfect_film": 0.82}, "number_over_+0.8_eV": {"here": 1, "at_the_same_sites_in_the_perfect_film": 1}}, "rough_addition_to_the_shifts_beside_the_defect_if_it_were_alone,_with_no_background_or_free_carriers,_as_a_point_charge_in_the_film's_calculated_static_permittivity_eV": 0.21, "mean_seconds_for_one_hole_on_16_vCPUs,_with_the_last_two_starting_from_r²SCAN's_orbitals": {"the start in PBEsol": 270, "r²SCAN": 476, "LAK": 543, "HSE06": 2769}, "run_times": ["r²SCAN ground state, with core levels and field gradients, in VASP, 2 runs (168 atoms): 793 to 1,067 s each on 16 vCPUs (AMD EPYC).", "single points with a core hole in r²SCAN, then LAK, then HSE06, in VASP, 2 runs (168 atoms): 3,207 to 4,913 s each on 16 vCPUs (AMD EPYC).", "LAK ground state, with core levels and field gradients, in VASP (168 atoms): 710 s on 16 vCPUs (Intel Xeon).", "HSE06 ground state, with core levels and field gradients, in VASP (168 atoms): 2,260 s on 16 vCPUs (Intel Xeon)."]}